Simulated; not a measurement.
{"formula": "Ge4Se9", "space_group": "Pca2_1", "property": "band gap under pressure", "method": {"name": "r²SCAN+rVV10, from cells of slightly less and more volume with the shape and atoms relaxed, at 0 K", "program": "dft", "known_error": "In our tests of r²SCAN on nine mostly stiff crystals without moments, the gap's dE/d ln V was on average 1.0 eV from the measured one and its dE/dP 7 meV per GPa, though a soft crystal's error per GPa can be many times that."}, "notes": ["Its molecules, chains or layers are only weakly bound to one another, so the modulus, and any slope per GPa, is rough.", "The remaining notes are on the crystal's structure and ground state.", "The gap in r²SCAN+rVV10 is typically 20 to 30% too narrow, by our tests."], "structure": {"cell": {"a": 17.842, "b": 7.03, "c": 12.094}, "sites": [["Ge", "4a", 0.0418, 0.1752, 0], ["Ge", "4a", 0.145, 0.6793, 0.498], ["Ge", "4a", 0.1691, 0.8101, 0.9217], ["Ge", "4a", 0.2261, 0.308, 0.934], ["Se", "4a", 0.0082, 0.329, 0.8312], ["Se", "4a", 0.0436, 0.8386, 0.9793], ["Se", "4a", 0.0525, 0.7569, 0.6317], ["Se", "4a", 0.1093, 0.8286, 0.3295], ["Se", "4a", 0.149, 0.2954, 0.0922], ["Se", "4a", 0.1466, 0.341, 0.4809], ["Se", "4a", 0.1774, 0.5366, 0.8083], ["Se", "4a", 0.2157, 0.0538, 0.8058], ["Se", "4a", 0.2432, 0.7878, 0.0811]], "relaxed_in": "r²SCAN+rVV10", "starting_structure": "a measured one from the Crystallography Open Database"}, "values": {"gap_slope_with_pressure_meV_per_GPa": -109, "gap_slope_with_log_volume_eV": 1.31, "least_direct_gap_slope_with_log_volume_eV": 1.31, "hydrostatic_bulk_modulus_GPa": 12.0}, "ground_state": {"method": "r²SCAN+rVV10", "program": "dft", "energy_above_hull_meV_per_atom": 6, "band_gap_eV": 1.68, "magnetic_order": "none"}, "notes_on_the_results": {"notes": ["With 2% less and more volume (steps of 0.02 in ln V), and the shape and atoms relaxed, the pressure changes by +0.26 and −0.22 GPa, which is a bulk modulus of 12.0 GPa. Each 1% of volume changes a by 0.16%, b by 0.15% and c by 0.68%.", "The r²SCAN+rVV10 gap changes by −25 meV when squeezed and by +27 meV when stretched, so dE/d ln V is 1.31 eV and dE/dP is −109.2 meV per GPa.", "The gap stays direct, so the least direct gap has nearly the same slope."]}, "run_times": {"this_property": ["r²SCAN+rVV10 relaxation in a fixed cell, 6 runs (52 atoms, 36 k-points): from 92 s (1 step) to 3.7 min (6 steps) on 16 vCPUs (AMD EPYC), summing to 17 min.", "r²SCAN+rVV10 single point with band energies, 3 runs (52 atoms, 8 k-points, bands at 16 k-points): 47 to 61 s each on 16 vCPUs (AMD EPYC), summing to 2.8 min.", "Together these used 5.3 vCPU-hours."]}}